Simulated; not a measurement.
{"formula": "Cs5HgBi2", "space_group": "C2/c", "property": "magnetic ground state among collinear orders", "method": {"name": "r²SCAN+rVV10", "program": "dft", "known_error": "On insulators without a U in our tests, it told rightly whether a magnet has a net moment or is an antiferromagnet in 124 of 135, missed measured ordered moments by 0.4 μB on average, and gave an order to 9 of 22 that really have none. Its competing phases and elements may have used any of our builds. Put on one zero, their energies agreed within 0.13 meV per atom in nine of ten, but about one magnetic run in fifty ended in another state."}, "notes": ["The moments are spins alone, and a site's is that within a sphere whose radius is about 0.4 of its atom's shortest bond.", "The values leave out spin–orbit coupling.", "The ground state's band edges weren't searched for again with spin–orbit coupling, so its gap with that may be too wide. The ground state's two gaps alone don't show whether spin–orbit coupling has inverted the bands.", "Without spin–orbit coupling, the gap in r²SCAN+rVV10 of a compound of Pb, Bi or Po can be far wider than the real one, as it is in PbTe and Bi₂Te₃."], "caution": "Some of these results are doubtful; see the notes after them.", "structure": {"cell": {"a": 6.96, "b": 11.208, "c": 21.769, "beta": 99.08}, "sites": [["Cs", "4e", 0, 0.1438, 0.25], ["Cs", "8f", 0.0312, 0.1782, 0.0543], ["Cs", "8f", 0.06, 0.5008, 0.647], ["Hg", "4e", 0, 0.7712, 0.25], ["Bi", "8f", 0.0646, 0.1543, 0.6262]], "relaxed_in": "r²SCAN+rVV10", "starting_structure": "a calculated one from the Alexandria database"}, "values": {"magnetic_order": "antiferromagnetic", "kind_of_order_is_decided_in_this_method": true, "net_moment_μB_per_formula_unit": 0.0, "site_moments_μB": {"Hg": [0.06, -0.06], "Bi": [0.06, -0.06]}, "list_of_orders": [{"order": "the ground state's order", "energy_meV_per_magnetic_atom": -16.2}, {"order": "parallel spins", "energy_meV_per_magnetic_atom": 0}, {"order": "no moments", "energy_meV_per_magnetic_atom": 47}]}, "ground_state": {"method": "r²SCAN+rVV10", "program": "dft", "energy_above_hull_meV_per_atom": 48}, "notes_on_the_results": {"notes": ["By their coarse meshes of k-points, the list's energies can be several meV off.", "The crystal's relaxation moved far from the starting structure.", "Spins are opposed in all of the Hg–Hg pairs at 6.60 Å and in none at 6.96 Å. The spins form alternating (010) layers, 5.6 Å apart.", "This is the lowest state found from seven collinear starts. The list's distances and energies, per Hg, are from rougher runs with fewer k-points, on the structure relaxed from parallel spins. With the two compared states relaxed and with the full k-points, this state lies 13.3 meV per Hg below parallel spins. Most of the moment lies outside the spheres of the atoms that count as magnetic, so these energies aren't couplings between those atoms' spins."]}}